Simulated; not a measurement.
{"formula": "MoO3", "space_group": "Pnma", "property": "quasiparticle band gap", "method": {"name": "G₀W₀ from r²SCAN, without phonons or spin–orbit coupling, but for the values that name the coupling", "program": "dft", "known_error": "In our tests on 47 oxides of early transition metals, G₀W₀ from r²SCAN was nearly always too wide: by 0.3 eV on average against ten band gaps, and by 1.2 against 37 edges of absorption. With Ti, V or Cr that is probably partly because our basis is incomplete."}, "notes": ["For the gap with spin–orbit coupling, each band edge is moved as the coupling moves it in r²SCAN.", "Excitons absorb light below this gap: by some tens of meV in a covalent semiconductor, by up to several tenths of an eV in an oxide, and by 1 to 4 eV where molecular ions or separate groups, such as NO₂⁻ or VO₄³⁻, hold them.", "The DFT code gives the quasiparticle levels, and our own scripts extrapolate them in plane waves and k-points and interpolate them onto a denser mesh of k-points.", "Coordinates of k are in the reciprocal axes of the conventional cell.", "The remaining notes are on the crystal's structure and ground state.", "A real form can lie above another if it is made at high pressure or temperature. DFT can also misrank two forms, as r²SCAN puts rutile above anatase, and hcp Co above bcc."], "caution": "The crystal's structure or ground state is in some doubt; see the notes after the results.", "values": {"band_gap_eV": 3.64, "gap_type": "indirect", "valence_top_at": "zone-boundary point k = (0, 0.5, 0.5)", "conduction_bottom_at": "Γ", "least_direct_gap_eV": 4.61, "least_direct_gap_at": "Γ", "numerical_error_eV": 0.07, "quasiparticle_weight_at_valence_top": 0.73, "quasiparticle_weight_at_conduction_bottom": 0.77, "gap_between_the_same_states_in_r²SCAN_eV": 2.32, "gap_between_the_same_states_with_bare_exchange_eV": 11.8, "band_gap_with_spin_orbit_eV": 3.64, "least_direct_gap_with_spin_orbit_eV": 4.61}, "measured": ["The measured band gap is about 3.2 eV, an indirect gap, at an unstated temperature, taken here to be of the form with space group Pnma (quoted by Hanson et al., Advanced Functional Materials, 2017).", "A measured gap includes the effects of vibrations and of spin–orbit coupling, which usually narrow it, and an optical one is lower again by the exciton's binding. Where the gap is indirect, a value that isn't said to be direct or indirect may be the lowest direct gap.", "Measured: band gap 2.9 eV (crystalline).", "Measured: band gap 3.2 eV (orthorhombic alpha-MoO3).", "Measured: optical gap 3.0 eV (optical absorption).", "Measured on MoO3 (orthorhombic alpha-MoO3, Pnma): smallest direct gap 3.2 eV (nanostructure, diffuse reflectance spectroscopy)."], "structure": {"cell": {"a": 13.766, "b": 3.677, "c": 3.907}, "sites": [["Mo", "4c", 0.105, 0.25, 0.0779], ["O", "4c", 0.0889, 0.25, 0.5205], ["O", "4c", 0.2256, 0.25, 0.0345], ["O", "4c", 0.4338, 0.25, 0.4999]], "relaxed_in": "r²SCAN+rVV10", "starting_structure": "a measured one from the Crystallography Open Database"}, "ground_state": {"method": "r²SCAN+rVV10", "program": "dft", "energy_above_hull_meV_per_atom": 24, "band_gap_eV": 2.32, "magnetic_order": "none"}, "notes_on_the_results": {"notes": ["G₀W₀ starts from r²SCAN without rVV10, whose gap on this structure is 2.32 eV.", "On 30 k-points, with the screening and the empty bands cut off at 100 eV, G₀W₀'s gap is an unconverged 3.51 eV. Extrapolating the mesh, from 12 and 30 points, changes that by −0.01 eV. Extrapolating the basis, by runs with harder PAW files and cutoffs of up to 260 eV on a coarser mesh, and by a remainder that is fitted to higher cutoffs in small cells, changes it by +0.14 eV. An edge lies between the mesh's points, where the correction is interpolated. The numerical error is about ±0.07 eV, mostly from the basis.", "Spin–orbit coupling changes r²SCAN's gap by under 0.02 eV.", "The remaining notes are on the crystal's structure and ground state.", "The crystal lies 24 meV per atom above another structure of this formula, in space group P2_1/c."]}, "run_times": {"this_property": ["G₀W₀@r²SCAN quasiparticle energies with their ground state, 4 runs (16 atoms): from 34 s (4 k-points, 513 bands, 100 eV screening cutoff) to 6.0 min (4 k-points, 1,016 bands, 165 eV screening cutoff) on 4 vCPUs (AMD EPYC), summing to 9.6 min.", "G₀W₀@r²SCAN quasiparticle energies with their ground state, 2 runs (16 atoms): 4.2 min (30 k-points, 513 bands, 100 eV screening cutoff) and 4.6 min (4 k-points, 1,947 bands, 260 eV screening cutoff) on 16 vCPUs (AMD EPYC).", "r²SCAN+rVV10 single point with band energies (16 atoms, 50 k-points, bands at 12 k-points): 12 s on 4 vCPUs (AMD EPYC).", "r²SCAN single point, 2 runs (16 atoms): 5 s (50 k-points) and 10 s (196 k-points) on 4 vCPUs (AMD EPYC).", "r²SCAN single point with band energies (16 atoms, 50 k-points, bands at 67 k-points): 10 s on 16 vCPUs (Intel Xeon).", "r²SCAN single point with band energies (16 atoms, 50 k-points, bands at 8 k-points): 6 s on 4 vCPUs (AMD EPYC).", "r²SCAN+SOC single point with band energies (16 atoms, 50 k-points, with a search for the band edges): 2.8 min on 16 vCPUs (AMD EPYC).", "Together these used 3.8 vCPU-hours."]}}